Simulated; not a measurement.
{"formula": "NaGdP4O12", "space_group": "P2_1/c", "property": "Mössbauer parameters", "of": {"nucleus": "155Gd"}, "method": {"name": "r²SCAN", "program": "dft", "known_error": "In our tests its isomer shifts missed 17 measured ones by 0.02 mm/s on average, of a range of 0.7."}, "notes": ["The parameters are for atoms at rest. Velocities are for the γ ray of 86.5 keV. The coupling is eQVzz, for the ground level's tabulated quadrupole moment Q of +1270 mb (Stone, IAEA, INDC(NDS)-0833, 2021).", "The isomer shift is against a source in SmPd₃, from the density at the nucleus by a straight line that is fitted to the measured shifts of 17 sites. Thirteen of those sites are in closely related silicides, and none is in an oxide. In our tests on three metals, Vzz was 0.4 to 1.6 times the measured one.", "Spin–orbit coupling is left out, which can move the gradients at and beside Gd. In our tests it moved some heavy elements' by next to nothing, and Bi's in Bi₂Se₃ by over half.", "The gradients are those of the magnetic state, whose order, uneven filling of the orbitals or slight distortion can give a site a gradient or an asymmetry that the structure's symmetry forbids.", "The remaining notes are on the crystal's structure and ground state.", "The gap in r²SCAN is typically 20 to 30% too narrow, by our tests.", "r²SCAN can choose the wrong magnetic order, or give one to a crystal that really has none."], "caution": "The crystal's structure or ground state is in some doubt; see the notes after the results.", "structure": {"cell": {"a": 7.184, "b": 13.064, "c": 12.1, "beta": 125.83}, "sites": [["Na", "4e", 0.0631, 0.222, 0.0634], ["Gd", "4e", 0.4628, 0.2183, 0.9764], ["P", "4e", 0.0057, 0.602, 0.257], ["P", "4e", 0.1142, 0.615, 0.7361], ["P", "4e", 0.3428, 0.6287, 0.196], ["P", "4e", 0.4293, 0.0905, 0.6993], ["O", "4e", 0.0746, 0.513, 0.7903], ["O", "4e", 0.095, 0.626, 0.1665], ["O", "4e", 0.0954, 0.1475, 0.8979], ["O", "4e", 0.1916, 0.6089, 0.4063], ["O", "4e", 0.203, 0.1663, 0.295], ["O", "4e", 0.2185, 0.6892, 0.8505], ["O", "4e", 0.2969, 0.5805, 0.7083], ["O", "4e", 0.3261, 0.7116, 0.106], ["O", "4e", 0.3437, 0.1623, 0.5831], ["O", "4e", 0.3506, 0.5219, 0.1343], ["O", "4e", 0.3609, 0.1103, 0.7922], ["O", "4e", 0.4757, 0.1328, 0.1547]], "relaxed_in": "r²SCAN", "starting_structure": "a calculated one from the Materials Project"}, "values": {"sites": {"Gd": {"isomer_shift_mm_per_s": 0.62, "quadrupole_coupling_mm_per_s": 4.88, "Vzz_1e21_V_per_m2": 11.1, "asymmetry": 0.64, "Vzz_axis": "at 75° to its shortest bond (to O)"}}}, "ground_state": {"method": "r²SCAN", "program": "dft", "energy_above_hull_meV_per_atom": 0, "magnetic_order": "ferromagnetic", "kind_of_order_is_decided_in_this_method": false}, "notes_on_the_results": {"notes": ["No hyperfine field is given, since in our tests at Eu and Gd its contact part was 3 to 8 times the whole measured field.", "The remaining notes are on the crystal's structure and ground state.", "The magnetic order is undecided, since the lowest states are too close to rank with confidence."]}, "run_times": {"this_property": ["r²SCAN single point with electric field gradients (72 atoms, 54 k-points, spin-polarised): 3.5 min on 16 vCPUs (AMD EPYC)."]}}